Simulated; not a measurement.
{"formula": "Sn2O3", "space_group": "C2/m", "property": "Seebeck coefficient against doping and temperature", "of": {"carriers": "holes"}, "method": {"name": "Boltzmann equation at a constant relaxation time, on HSE06's bands with spin–orbit coupling, as our own script fitted them to its levels and r²SCAN's", "program": "The DFT code and BoltzTraP2 26.3.1", "known_error": "In our only tests with gaps over 1 eV in r²SCAN, on three oxides and TiCoSb, whose gaps reach 2.2 eV, it fell short of all 14 measured coefficients, typically by a third."}, "notes": ["BoltzTraP2 interpolated the bands from 581 k-points that symmetry leaves distinct, and misses further points near the edges by about 1 meV.", "Each mass is that of one parabolic band with as many holes and the same conductivity or Seebeck coefficient.", "While one sign of carrier conducts, the coefficient depends on how the relaxation time changes with energy, and not on its length. The second set of values has scattering in proportion to the density of states, which in doped crystals missed measurements by more, nearly always falling short, and sometimes had the wrong sign.", "The highest power factor is sought among the dopings of 10¹⁷ to 10²¹ per cm³ that give the coefficient the carriers' own sign, and leave the Fermi level within 0.5 eV of the gap.", "Doping only moves the Fermi level in the static crystal's bands, which is crude at 10²¹ per cm³. Phonon drag and polarons are left out, and whether the crystal can be so doped or so heated isn't calculated.", "The remaining notes are on the crystal's structure and ground state.", "The gap in r²SCAN+rVV10 is typically 20 to 30% too narrow, by our tests."], "caution": "Some of these results are doubtful; see the notes after them.", "values": {"net_doping_per_cm3": [1e+18, 1e+19, 1e+20, 1e+21], "seebeck_coefficient_microvolt_per_K": {"300 K": [632, 434, 239, 69], "600 K": [704, 505, 308, 120], "900 K": [740, 542, 344, 149]}, "seebeck_coefficient_with_scattering_by_density_of_states_microvolt_per_K": {"300 K": [598, 400, 209, 51], "600 K": [675, 477, 280, 97], "900 K": [717, 519, 322, 133]}, "seebeck_coefficient_by_axis_microvolt_per_K": {"best conducting": {"300 K": [636, 438, 243, 74], "600 K": [711, 512, 315, 129], "900 K": [749, 551, 353, 158]}, "second": {"300 K": [626, 428, 232, 56], "600 K": [686, 487, 289, 92], "900 K": [714, 515, 317, 116]}, "third": {"300 K": [624, 426, 230, 78], "600 K": [711, 512, 316, 141], "900 K": [760, 562, 364, 174]}}, "conductivity_over_relaxation_time_1e18_per_ohm_m_s": {"300 K": [0.029, 0.29, 2.9, 26], "600 K": [0.027, 0.27, 2.6, 24], "900 K": [0.024, 0.24, 2.4, 22]}, "conductivity_over_relaxation_time_by_axis_1e18_per_ohm_m_s": {"best conducting": {"300 K": [0.057, 0.57, 5.7, 54], "600 K": [0.054, 0.54, 5.4, 52], "900 K": [0.051, 0.51, 5.1, 49]}, "second": {"300 K": [0.028, 0.28, 2.7, 22], "600 K": [0.023, 0.23, 2.3, 19], "900 K": [0.019, 0.19, 1.9, 15]}, "third": {"300 K": [0.003, 0.03, 0.29, 2.4], "600 K": [0.0027, 0.027, 0.27, 2.5], "900 K": [0.0026, 0.026, 0.26, 2.5]}}, "fermi_level_below_the_valence_band_top_eV": {"300 K": [-0.13, -0.07, -0.01, 0.11], "600 K": [-0.31, -0.19, -0.07, 0.1], "900 K": [-0.51, -0.33, -0.15, 0.07]}, "conductivity_mass_in_electron_masses": {"300 K": [0.97, 0.97, 0.97, 1.1], "600 K": [1.1, 1.1, 1.1, 1.2], "900 K": [1.2, 1.2, 1.2, 1.3]}, "seebeck_mass_in_electron_masses": {"300 K": [2.9, 2.9, 2.9, 2.4], "600 K": [2.5, 2.5, 2.5, 2.2], "900 K": [2.3, 2.3, 2.2, 2.0]}, "highest_power_factor_over_relaxation_time_1e10_W_per_m_K2_s": {"300 K": 19, "600 K": 38, "900 K": 51}, "doping_at_that_power_factor_per_cm3": {"300 K": 3e+20, "600 K": 5e+20, "900 K": 7e+20}, "seebeck_coefficient_at_that_power_factor_microvolt_per_K": {"300 K": 159, "600 K": 170, "900 K": 178}, "gap_of_these_bands_eV": 2.0}, "structure": {"cell": {"a": 14.534, "b": 3.213, "c": 7.874, "beta": 121.63}, "sites": [["Sn", "4i", 0.1198, 0, 0.359], ["Sn", "4i", 0.3504, 0, 0.1784], ["O", "4i", 0.1342, 0, 0.6418], ["O", "4i", 0.1802, 0, 0.0165], ["O", "4i", 0.4898, 0, 0.7292]], "relaxed_in": "r²SCAN+rVV10", "starting_structure": "a calculated one from the Alexandria database"}, "ground_state": {"method": "r²SCAN+rVV10", "program": "dft", "energy_above_hull_meV_per_atom": 122, "magnetic_order": "none"}, "notes_on_the_results": {"notes": ["The bands are r²SCAN's, corrected by a fit to HSE06's own levels at 44 k-points. Near the edges the fit misses a point that is left out of it by about 2 meV, on average.", "The bands have a gap of 2.00 eV, against a gap of 1.55 eV in r²SCAN with spin–orbit coupling.", "Within 0.3 eV of their top, the valence bands have maxima at a point near k = (0.91, 0.39, −0.5) (2 valleys). Here k is in the reciprocal axes of the conventional cell. Valleys with a barrier of under 15 meV between them count as one.", "The values without an axis are for grains of all orientations side by side. In so low a symmetry the axes are the conductivity's principal ones, which are found anew at each doping and temperature. It can conduct under 5% as well along the third as it does at best, so the coefficient there is of little use.", "The remaining notes are on the crystal's structure and ground state.", "Another structure of this formula, one from OQMD in space group R-3, lies 37 meV per atom below the crystal."]}, "run_times": {"this_property": ["r²SCAN single point, 2 runs (10 atoms): 8 s (81 k-points) and 11 s (225 k-points) on 4 vCPUs (AMD EPYC).", "r²SCAN single point with band energies (10 atoms, 81 k-points, bands at 132 k-points): 6 s on 16 vCPUs (AMD EPYC).", "r²SCAN single point with band energies, 2 runs (10 atoms, 81 k-points): 8 s (bands at 15 k-points) and 11 s (bands at 34 k-points) on 4 vCPUs (AMD EPYC).", "r²SCAN+SOC single point with band energies, 7 runs (10 atoms, 81 k-points): from 7 s (bands at 2 k-points) to 23 s (bands at 147 k-points) on 16 vCPUs (AMD EPYC), summing to 1.9 min.", "Gaussian-process model of a hybrid's correction to the bands, 3 runs: 1 to 2 s each on 4 vCPUs, summing to 4 s.", "HSE06+SOC single point with band energies, 2 runs (10 atoms, 36 k-points, light settings): 48 s (bands at 18 k-points) and 50 s (bands at 13 k-points) on 16 vCPUs (AMD EPYC).", "BoltzTraP2, band interpolation and Boltzmann transport (10 atoms, 4 bands, 581 irreducible k-points): 6 s on 4 vCPUs (AMD EPYC).", "BoltzTraP2, band interpolation and search for valleys (10 atoms, 4 bands, 581 irreducible k-points): 5 s on 4 vCPUs (AMD EPYC).", "Together these used 61 vCPU-minutes."]}}